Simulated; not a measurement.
{"material": "I4/mmm TiAl₃(001) on P6₃/mmc Zr₃Al₃C₅(0001)", "family": "joints between two conductors", "design": {"substrate": "Zr3Al3C5", "film": "TiAl3", "fit": 1}, "method": "One abrupt interface between two stoichiometric slabs in vacuum, at 0 K, with the film strained to the substrate. Indices are on the axes of each space group's standard setting. Each crystal was relaxed beforehand in r²SCAN+rVV10 in VASP. The learned potential PET-MAD ranked its faces and endings, and with D3 chose the arrangement, and but for magnetic metals and some other magnets set the film's thinning and inner displacements and each slab's far face, which DFT holds as they are. r²SCAN+rVV10 in our DFT code (PAW, 480 eV, dipole correction) relaxed up to 6 Å on each side of the interface, and the same atoms of each slab alone, for up to three pairs of endings. The values are those of the pair with the highest work of separation less the cost of its two cuts, which is the potential's less what the bare slabs gain in DFT.", "check_against_measurements": {"summary": "The works were compared with published values for 30 pairs. The 6 pairs of solid elements, whose values rest on estimated surface energies, were 0.27 J/m² off (root mean square), but the 24 of a metal on a carbide, nitride or boride, mostly measured as liquid drops and then raised by 28% (the median by which the solid metals' calculated surface energies exceed their liquids' measured surface tensions), were 1.3 J/m² too high on average, and their differences hardly beat predicting none (1.15 against 1.26 J/m²). The work functions of 41 faces, nearly all of elements, were 0.31 eV off, and 0.11 eV too low on average. Works between other compounds, and the distance, are unchecked. About a fifth of the library was added after this comparison: most of its magnets, ordered alloys and semimetals, every crystal of over 24 atoms, and those with Pr, Nd or a noble gas.", "properties": {"work of separation": {"bar": "missed, with an error in a change of 1.18 J/m², against a bar of 0.45 and 1.44 for predicting no change", "least_change_taken_as_resolved": "1.45 J/m²"}, "contact potential": {"bar": "missed, with an error in a change of 0.41 eV, against a bar of 0.30 and 0.82 for predicting no change", "least_change_taken_as_resolved": "0.45 eV"}}}, "warnings": ["Nothing tests how far the two crystals would react in time, or whether this interface could be grown. Other faces, endings or oxygen contents can give very different values."], "caution": "Some of these results are doubtful; see the notes after them.", "substrate": {"formula": "Zr3Al3C5", "space_group": "P6_3/mmc", "lattice_lengths_A": [3.344, 3.344, 27.586], "face": "(0001)", "cells_in_the_ending": 1, "outer_planes_before_relaxing": "Al, C at 0.7 Å, Zr at 2.3 Å", "on_the_relaxed_bare_face": "each element's outermost atom lies at a depth of 0.0 Å for Al, 0.5 Å for C and 2.2 Å for Zr", "bare_work_function_eV": 2.82}, "film": {"formula": "TiAl3", "space_group": "I4/mmm", "lattice_lengths_A": [3.816, 3.816, 8.548], "face": "(001)", "cells_in_the_ending": 1, "outer_planes_before_relaxing": "TiAl, Al₂ at 2.1 Å", "on_the_relaxed_bare_face": "each element's outermost atom lies at a depth of 0.0 Å for Al and 0.1 Å for Ti", "note": "The lattice lengths are the unstrained crystal's, and the bare levels the strained film's.", "bare_work_function_eV": 4.35}, "fit": "8 cells of TiAl₃(001) on 12 of Zr₃Al₃C₅(0001), with [1-20] along [5-4-10], in 116.2 Å² and 228 atoms; the film is strained by +4.7% and −4.7% in the plane and +0.5% along its normal", "values": {"work_of_separation_J_per_m2": 2.81, "shortest_distance_across_A": 2.62, "contact_potential_eV": 1.52}, "standard_errors": {}, "definitions": {"work_of_separation_J_per_m2": "The energy to part the interface into two relaxed slabs, with the film still strained.", "shortest_distance_across_A": "The shortest distance between an atom of the substrate and one of the film.", "contact_potential_eV": "The film's work function less the substrate's, on the bare faces that join."}, "search": ["the learned potential PET-MAD, with D3's dispersion, relaxed 32 placings of 4 pairs of endings, and has a work of separation of 2.65 J/m² for this one", "Zr₃Al₃C₅ ends, before relaxing and in one cell of its face, in Al, C at 0.7 Å, Zr at 2.3 Å", "TiAl₃ ends, before relaxing and in one cell of its face, in TiAl, Al₂ at 2.1 Å"], "other_endings": ["in the same DFT with TiAl₃ ending in Al₂, TiAl at 2.1 Å, which ranks 0.55 J/m² behind: contact potential +1.42 eV and work of separation 2.28 J/m², with a bare work function of 4.24 eV for TiAl₃ and Al–Al nearest across (its joined cell's furthest atom, of Al, moved 0.17 Å)", "in the same DFT with Zr₃Al₃C₅ ending in AlC, Al at 2.0 Å, C at 2.7 Å, which ranks 0.58 J/m² behind: contact potential −0.12 eV and work of separation 2.26 J/m², with a bare work function of 4.46 eV for Zr₃Al₃C₅ and Ti–C nearest across (its joined cell's furthest atom, of Al, moved 0.72 Å)"], "bonding": "shortest distance across 2.62 Å (Al–Al, the film's atom first); contacts within 1.17 times their covalent radii and 0.7 Å of both atoms' shortest: Al–Al 6.0 per nm² at 2.62–2.79 Å, Ti–Al 17.2 per nm² at 2.64–3.27 Å", "structure": {"cell_A": [[-1.672, 8.689, 0.0], [-13.377, 0.0, 0.0], [0.0, 0.0, 38.4]], "symbols": "Al C Al C Zr C Zr C Zr C Al Al C Al C Zr C Zr C Zr C Al Al C Al C Zr C Zr C Zr C Al Al C Al C Zr C Zr C Zr C Al Al C Al C Zr C Zr C Zr C Al Al C Al C Zr C Zr C Zr C Al Al C Al C Zr C Zr C Zr C Al Al C Al C Zr C Zr C Zr C Al Al C Al C Zr C Zr C Zr C Al Al C Al C Zr C Zr C Zr C Al Al C Al C Zr C Zr C Zr C Al Al C Al C Zr C Zr C Zr C Al Al Al Ti Al Al Al Ti Al Al Al Ti Al Al Al Ti Al Al Al Ti Al Al Al Ti Al Al Al Ti Al Al Al Ti Al Al Al Ti Al Al Al Ti Al Al Al Ti Al Al Al Ti Al Al Al Ti Al Al Al Ti Al Al Al Ti Al Al Al Ti Al Al Al Ti Al Al Al Ti Al Al Al Ti Al Al Al Ti Al Al Al Ti Al Al Al Ti Al Al Al Ti Al Al Al Ti Al", "substrate_atoms": 132, "positions_from_the_learned_potential_A": [[-11.71, 8.69, 6.69], [-8.36, 0.96, 6.89], [-8.36, 0.97, 8.86], [-10.03, 0.0, 9.74], [-10.03, 1.93, 11.16], [-8.36, 0.97, 12.42], [-10.04, 0.01, 13.82], [-10.05, 1.95, 15.21], [-8.35, 0.98, 16.48], [-10.03, 0.11, 18.08], [-10.01, 2.07, 18.77], [-11.71, 2.89, 6.69], [-10.04, 3.86, 6.89], [-10.03, 3.86, 8.86], [-11.7, 2.9, 9.74], [-11.7, 4.83, 11.16], [-10.03, 3.86, 12.42], [-11.71, 2.9, 13.83], [-11.7, 4.84, 15.22], [-10.03, 3.88, 16.48], [-11.71, 2.98, 18.01], [-11.63, 4.95, 18.76], [-13.38, 5.79, 6.69], [-11.71, 6.76, 6.89], [-11.7, 6.76, 8.86], [-13.38, 5.79, 9.74], [-13.38, 7.72, 11.16], [-11.7, 6.76, 12.42], [-13.38, 5.8, 13.82], [-13.38, 7.74, 15.22], [-11.72, 6.77, 16.48], [-13.38, 5.82, 17.93], [-13.32, 7.77, 18.77], [-8.36, 8.69, 6.69], [-5.02, 0.96, 6.89], [-5.01, 0.97, 8.86], [-6.69, 0.0, 9.74], [-6.69, 1.93, 11.16], [-5.02, 0.97, 12.42], [-8.36, 8.69, 13.8], [-6.7, 1.92, 15.15], [-5.02, 0.95, 16.43], [-8.38, 8.68, 17.83], [-6.57, 1.83, 18.7], [-8.36, 2.89, 6.69], [-6.69, 3.86, 6.89], [-6.69, 3.86, 8.86], [-8.36, 2.9, 9.74], [-8.36, 4.83, 11.16], [-6.69, 3.86, 12.42], [-8.37, 2.9, 13.81], [-8.38, 4.82, 15.17], [-6.69, 3.85, 16.44], [-8.28, 2.91, 18.01], [-8.27, 4.83, 18.74], [-10.04, 5.79, 6.69], [-8.36, 6.76, 6.89], [-8.36, 6.76, 8.86], [-10.03, 5.79, 9.74], [-10.03, 7.72, 11.16], [-8.36, 6.76, 12.42], [-10.04, 5.8, 13.82], [-10.06, 7.73, 15.18], [-8.37, 6.76, 16.45], [-9.96, 5.86, 18.09], [-10.04, 7.82, 18.75], [-5.02, 8.69, 6.69], [-1.68, 0.96, 6.89], [-1.67, 0.97, 8.86], [-3.34, 0.0, 9.74], [-3.34, 1.93, 11.16], [-1.67, 0.97, 12.42], [-5.01, 8.68, 13.82], [-3.32, 1.92, 15.19], [-1.67, 0.94, 16.51], [-5.07, 8.62, 18.0], [-3.42, 1.84, 18.74], [-5.02, 2.89, 6.69], [-3.35, 3.86, 6.89], [-3.34, 3.86, 8.86], [-5.02, 2.9, 9.74], [-5.02, 4.83, 11.16], [-3.34, 3.86, 12.42], [-5.01, 2.89, 13.8], [-5.0, 4.81, 15.18], [-3.36, 3.83, 16.51], [-5.01, 2.85, 17.83], [-5.15, 4.7, 18.74], [-6.69, 5.79, 6.69], [-5.02, 6.76, 6.89], [-5.01, 6.76, 8.86], [-6.69, 5.79, 9.74], [-6.69, 7.72, 11.16], [-5.02, 6.76, 12.42], [-6.68, 5.79, 13.8], [-6.68, 7.7, 15.16], [-5.04, 6.73, 16.49], [-6.69, 5.77, 17.83], [-6.81, 7.64, 18.67], [-1.68, 8.69, 6.69], [-11.71, 0.96, 6.89], [-11.7, 0.97, 8.86], [-13.38, 0.0, 9.74], [-13.38, 1.93, 11.16], [-11.7, 0.97, 12.42], [-13.38, 0.0, 13.83], [-13.38, 1.93, 15.23], [-11.71, 0.99, 16.51], [-1.68, 8.66, 18.04], [-13.35, 1.94, 18.79], [-1.68, 2.89, 6.69], [-13.38, 3.86, 6.89], [-13.38, 3.86, 8.86], [-1.67, 2.9, 9.74], [-1.67, 4.83, 11.16], [-13.38, 3.86, 12.42], [-1.67, 2.9, 13.83], [-1.67, 4.83, 15.22], [-13.37, 3.89, 16.51], [-1.7, 2.85, 18.13], [-1.67, 4.81, 18.81], [-3.35, 5.79, 6.69], [-1.68, 6.76, 6.89], [-1.67, 6.76, 8.86], [-3.34, 5.79, 9.74], [-3.34, 7.72, 11.16], [-1.67, 6.76, 12.42], [-3.34, 5.79, 13.83], [-3.33, 7.72, 15.21], [-1.66, 6.76, 16.51], [-3.4, 5.72, 18.14], [-3.39, 7.67, 18.79], [-3.29, 0.91, 31.71], [-5.28, 6.88, 31.71], [-6.43, 8.51, 29.64], [-3.82, 7.97, 29.58], [-5.28, 6.88, 27.46], [-3.29, 0.9, 27.5], [-3.83, 7.97, 25.36], [-6.44, 8.52, 25.32], [-3.28, 1.02, 23.21], [-5.3, 6.93, 23.17], [-14.66, 7.44, 21.13], [-3.74, 8.19, 21.36], [-5.59, 4.17, 31.71], [-5.91, 1.45, 31.71], [-7.06, 3.08, 29.64], [-4.44, 2.53, 29.58], [-5.91, 1.45, 27.46], [-5.59, 4.16, 27.5], [-4.45, 2.55, 25.33], [-7.06, 3.08, 25.3], [-5.6, 4.26, 23.13], [-5.89, 1.51, 23.14], [-1.79, 2.25, 21.0], [-4.47, 2.81, 21.03], [-7.89, 7.42, 31.71], [-8.21, 4.71, 31.71], [-9.35, 6.33, 29.64], [-6.74, 5.79, 29.58], [-8.2, 4.7, 27.46], [-7.89, 7.42, 27.5], [-6.75, 5.8, 25.3], [-9.34, 6.33, 25.3], [-7.89, 7.44, 23.08], [-8.2, 4.7, 23.11], [-3.93, 5.52, 20.98], [-6.69, 5.96, 20.86], [-8.52, 1.99, 31.71], [-10.51, 7.97, 31.71], [-9.98, 0.9, 29.64], [-7.37, 0.36, 29.58], [-10.5, 7.96, 27.46], [-8.52, 1.99, 27.5], [-7.37, 0.35, 25.3], [-9.97, 0.89, 25.35], [-8.52, 1.9, 23.12], [-10.52, 7.86, 23.13], [-4.59, 0.04, 21.02], [-7.31, 0.32, 21.04], [-10.82, 5.25, 31.71], [-11.13, 2.54, 31.71], [-12.28, 4.16, 29.64], [-9.67, 3.62, 29.58], [-11.13, 2.53, 27.46], [-10.82, 5.25, 27.5], [-9.66, 3.6, 25.32], [-12.27, 4.16, 25.39], [-10.82, 5.14, 23.18], [-11.15, 2.46, 23.28], [-7.16, 3.15, 20.98], [-9.77, 3.37, 21.16], [-13.12, 8.51, 31.71], [-13.43, 5.8, 31.71], [-14.58, 7.42, 29.64], [-11.97, 6.88, 29.58], [-13.43, 5.79, 27.46], [-13.12, 8.51, 27.5], [-11.95, 6.87, 25.36], [-14.57, 7.42, 25.41], [-13.11, 8.43, 23.24], [-13.4, 5.79, 23.36], [-9.51, 6.13, 20.91], [-12.14, 6.56, 21.09], [-13.75, 3.08, 31.71], [-0.68, 0.37, 31.71], [-1.83, 1.99, 29.64], [-12.6, 1.45, 29.58], [-0.68, 0.36, 27.46], [-13.74, 3.08, 27.5], [-12.59, 1.44, 25.39], [-1.84, 2.0, 25.39], [-13.76, 3.06, 23.28], [-0.65, 0.38, 23.36], [-10.02, 0.52, 20.96], [-12.61, 1.31, 21.29], [-2.67, 6.34, 31.71], [-2.98, 3.62, 31.71], [-4.13, 5.25, 29.64], [-1.52, 4.71, 29.58], [-2.98, 3.62, 27.46], [-2.67, 6.33, 27.5], [-1.53, 4.71, 25.37], [-4.15, 5.26, 25.35], [-2.66, 6.39, 23.27], [-3.01, 3.67, 23.23], [-12.34, 3.88, 21.11], [-1.43, 4.81, 21.42]], "relaxed_positions_A": [[-11.71, 8.69, 6.69], [-8.36, 0.96, 6.89], [-8.36, 0.97, 8.86], [-10.03, 0.0, 9.74], [-10.03, 1.93, 11.16], [-8.36, 0.97, 12.42], [-10.04, 0.01, 13.82], [-10.04, 1.95, 15.21], [-8.34, 0.98, 16.46], [-10.02, 0.1, 18.1], [-10.01, 2.07, 18.77], [-11.71, 2.89, 6.69], [-10.04, 3.86, 6.89], [-10.03, 3.86, 8.86], [-11.7, 2.9, 9.74], [-11.7, 4.83, 11.16], [-10.03, 3.86, 12.42], [-11.71, 2.9, 13.82], [-11.7, 4.84, 15.21], [-10.02, 3.88, 16.47], [-11.72, 2.98, 18.05], [-11.64, 4.96, 18.76], [-13.38, 5.79, 6.69], [-11.71, 6.76, 6.89], [-11.7, 6.76, 8.86], [-13.38, 5.79, 9.74], [-13.38, 7.72, 11.16], [-11.7, 6.76, 12.42], [-13.38, 5.8, 13.81], [-13.38, 7.73, 15.22], [-11.71, 6.77, 16.47], [-13.37, 5.81, 17.95], [-13.32, 7.76, 18.77], [-8.36, 8.69, 6.69], [-5.02, 0.96, 6.89], [-5.01, 0.97, 8.86], [-6.69, 0.0, 9.74], [-6.69, 1.93, 11.16], [-5.02, 0.97, 12.42], [-8.36, 8.69, 13.78], [-6.69, 1.92, 15.15], [-5.02, 0.95, 16.42], [-8.36, 8.66, 17.84], [-6.59, 1.82, 18.71], [-8.36, 2.89, 6.69], [-6.69, 3.86, 6.89], [-6.69, 3.86, 8.86], [-8.36, 2.9, 9.74], [-8.36, 4.83, 11.16], [-6.69, 3.86, 12.42], [-8.37, 2.9, 13.8], [-8.38, 4.82, 15.17], [-6.69, 3.85, 16.42], [-8.29, 2.91, 18.0], [-8.28, 4.82, 18.75], [-10.04, 5.79, 6.69], [-8.36, 6.76, 6.89], [-8.36, 6.76, 8.86], [-10.03, 5.79, 9.74], [-10.03, 7.72, 11.16], [-8.36, 6.76, 12.42], [-10.04, 5.8, 13.81], [-10.05, 7.73, 15.18], [-8.36, 6.76, 16.42], [-9.96, 5.86, 18.08], [-10.01, 7.82, 18.77], [-5.02, 8.69, 6.69], [-1.68, 0.96, 6.89], [-1.67, 0.97, 8.86], [-3.34, 0.0, 9.74], [-3.34, 1.93, 11.16], [-1.67, 0.97, 12.42], [-5.01, 8.68, 13.8], [-3.32, 1.92, 15.19], [-1.67, 0.93, 16.49], [-5.07, 8.62, 17.99], [-3.42, 1.84, 18.73], [-5.02, 2.89, 6.69], [-3.35, 3.86, 6.89], [-3.34, 3.86, 8.86], [-5.02, 2.9, 9.74], [-5.02, 4.83, 11.16], [-3.34, 3.86, 12.42], [-5.01, 2.89, 13.79], [-5.0, 4.81, 15.17], [-3.37, 3.83, 16.48], [-5.01, 2.84, 17.84], [-5.13, 4.7, 18.73], [-6.69, 5.79, 6.69], [-5.02, 6.76, 6.89], [-5.01, 6.76, 8.86], [-6.69, 5.79, 9.74], [-6.69, 7.72, 11.16], [-5.02, 6.76, 12.42], [-6.68, 5.79, 13.79], [-6.68, 7.7, 15.15], [-5.03, 6.73, 16.46], [-6.69, 5.75, 17.83], [-6.77, 7.61, 18.66], [-1.68, 8.69, 6.69], [-11.71, 0.96, 6.89], [-11.7, 0.97, 8.86], [-13.38, 0.0, 9.74], [-13.38, 1.93, 11.16], [-11.7, 0.97, 12.42], [-13.37, 0.0, 13.82], [-13.38, 1.93, 15.23], [-11.71, 0.99, 16.5], [-1.67, 8.65, 18.04], [-13.36, 1.92, 18.8], [-1.68, 2.89, 6.69], [-13.38, 3.86, 6.89], [-13.38, 3.86, 8.86], [-1.67, 2.9, 9.74], [-1.67, 4.83, 11.16], [-13.38, 3.86, 12.42], [-1.67, 2.89, 13.83], [-1.67, 4.82, 15.22], [-13.37, 3.89, 16.5], [-1.7, 2.82, 18.13], [-1.7, 4.79, 18.84], [-3.35, 5.79, 6.69], [-1.68, 6.76, 6.89], [-1.67, 6.76, 8.86], [-3.34, 5.79, 9.74], [-3.34, 7.72, 11.16], [-1.67, 6.76, 12.42], [-3.34, 5.79, 13.82], [-3.33, 7.72, 15.21], [-1.65, 6.75, 16.49], [-3.42, 5.71, 18.12], [-3.39, 7.66, 18.8], [-3.29, 0.93, 31.7], [-5.27, 6.9, 31.71], [-6.42, 8.53, 29.64], [-3.81, 7.99, 29.58], [-5.27, 6.9, 27.46], [-3.29, 0.93, 27.5], [-3.82, 8.0, 25.36], [-6.43, 8.54, 25.32], [-3.29, 1.05, 23.21], [-5.29, 6.97, 23.17], [-14.68, 7.49, 21.09], [-3.77, 8.25, 21.36], [-5.59, 4.19, 31.7], [-5.9, 1.47, 31.71], [-7.05, 3.1, 29.64], [-4.44, 2.56, 29.58], [-5.9, 1.47, 27.46], [-5.59, 4.18, 27.5], [-4.45, 2.57, 25.32], [-7.05, 3.1, 25.29], [-5.59, 4.28, 23.12], [-5.89, 1.54, 23.13], [-1.79, 2.34, 20.94], [-4.48, 2.85, 21.01], [-7.89, 7.45, 31.7], [-8.2, 4.73, 31.71], [-9.35, 6.36, 29.64], [-6.74, 5.81, 29.58], [-8.2, 4.73, 27.46], [-7.89, 7.44, 27.5], [-6.74, 5.82, 25.3], [-9.34, 6.34, 25.29], [-7.88, 7.44, 23.11], [-8.2, 4.71, 23.11], [-3.88, 5.55, 20.95], [-6.68, 5.97, 20.9], [-8.51, 2.02, 31.7], [-10.5, 7.99, 31.71], [-9.98, 0.93, 29.64], [-7.36, 0.38, 29.58], [-10.5, 7.98, 27.46], [-8.51, 2.01, 27.5], [-7.36, 0.38, 25.31], [-9.96, 0.9, 25.34], [-8.52, 1.91, 23.15], [-10.51, 7.86, 23.13], [-4.62, 0.05, 21.01], [-7.33, 0.32, 21.08], [-10.81, 5.27, 31.7], [-11.13, 2.56, 31.71], [-12.27, 4.18, 29.64], [-9.66, 3.64, 29.58], [-11.12, 2.55, 27.46], [-10.81, 5.27, 27.5], [-9.65, 3.62, 25.33], [-12.26, 4.17, 25.38], [-10.82, 5.15, 23.18], [-11.15, 2.48, 23.28], [-7.15, 3.15, 20.99], [-9.73, 3.37, 21.19], [-13.11, 8.53, 31.7], [-13.43, 5.82, 31.71], [-14.57, 7.44, 29.64], [-11.96, 6.9, 29.58], [-13.42, 5.81, 27.46], [-13.11, 8.53, 27.5], [-11.94, 6.88, 25.36], [-14.57, 7.44, 25.41], [-13.1, 8.45, 23.24], [-13.39, 5.81, 23.38], [-9.49, 6.14, 20.92], [-12.14, 6.54, 21.09], [-13.74, 3.1, 31.7], [-0.68, 0.39, 31.71], [-1.82, 2.01, 29.64], [-12.59, 1.47, 29.58], [-0.67, 0.38, 27.46], [-13.74, 3.1, 27.5], [-12.58, 1.46, 25.38], [-1.83, 2.03, 25.39], [-13.75, 3.08, 23.27], [-0.64, 0.39, 23.36], [-10.02, 0.5, 20.92], [-12.62, 1.33, 21.31], [-2.66, 6.36, 31.7], [-2.98, 3.65, 31.71], [-4.12, 5.27, 29.64], [-1.51, 4.73, 29.58], [-2.97, 3.64, 27.46], [-2.66, 6.36, 27.5], [-1.52, 4.73, 25.37], [-4.14, 5.29, 25.34], [-2.66, 6.42, 23.27], [-2.99, 3.71, 23.21], [-12.3, 3.85, 21.06], [-1.38, 4.86, 21.43]], "largest_force_eV_per_A": 0.029}, "notes_on_the_results": {"warnings": ["Zr₃Al₃C₅ has few states at its Fermi level, which its faces, strain or doping can therefore move, and it's calculated without spin–orbit coupling."]}, "run_times": ["structure search with the learned potential PET-MAD and D3 (228 atoms): 366 s on 16 vCPUs (AMD EPYC).", "r²SCAN+rVV10 relaxation of a slab in our DFT code, 7 runs (96 to 228 atoms): 103 to 748 s each on 16 vCPUs (Intel Xeon).", "r²SCAN+rVV10 single point of a slab in our DFT code, 3 runs (228 atoms): 354 to 497 s each on 60 vCPUs (AMD EPYC, Intel Xeon).", "r²SCAN+rVV10 single point of a slab in our DFT code, 4 runs (96 to 132 atoms): 165 to 340 s each on 16 vCPUs (Intel Xeon)."]}